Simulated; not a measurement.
{"formula": "Ba2PdPaS5", "space_group": "Cmc2_1", "property": "plasma frequency and Fermi velocity", "method": {"name": "r²SCAN+rVV10", "program": "The DFT code and BoltzTraP2 26.3.1", "known_error": "In our tests on 28 metals, its plasma frequencies missed the measured ones by 13% in the median and were mostly too high, most of all in the magnets Fe and FeSn, at 1.7 and 2.6 times the measured."}, "notes": ["BoltzTraP2 interpolated the bands from 3872 irreducible k-points. The sums over the Fermi surface are at 300 K, without spin–orbit coupling. The plasma frequency is Drude's, unscreened. All electrons are taken to have one mean free path λ, which isn't calculated. Correlations that make electrons heavier are left out.", "In reality an actinide's 5f bands are much changed by spin–orbit coupling and by correlation, which are left out, so these figures are only a rough guide wherever those bands reach the Fermi level.", "The remaining notes are on the crystal's structure and ground state.", "Few compounds of Pa have been made, so a missing competing phase is likelier than usual.", "r²SCAN puts the filled 5f levels of protactinium too high and the empty ones too low, which can close a gap."], "caution": "Some of these results are doubtful; see the notes after them.", "values": {"plasma_frequency_eV": 1.65, "rms_fermi_velocity_1e5_m_per_s": 3.24, "resistivity_times_mean_free_path_1e-16_ohm_m2": 58.8, "lowest_plasma_frequency_eV": 0.13, "highest_plasma_frequency_eV": 2.55, "resistivity_times_mean_free_path_along_best_axis_1e-16_ohm_m2": 25.1, "resistivity_times_mean_free_path_along_worst_axis_1e-16_ohm_m2": null}, "structure": {"cell": {"a": 4.053, "b": 17.578, "c": 12.863}, "sites": [["Ba", "4a", 0, 0.117, 0], ["Ba", "4a", 0, 0.1179, 0.3547], ["Pd", "4a", 0, 0.4438, 0.0953], ["Pa", "4a", 0, 0.1876, 0.6798], ["S", "4a", 0, 0.0381, 0.6895], ["S", "4a", 0, 0.3033, 0.0391], ["S", "4a", 0, 0.3034, 0.3201], ["S", "4a", 0, 0.336, 0.6779], ["S", "4a", 0, 0.5005, 0.9262]], "relaxed_in": "r²SCAN+rVV10", "starting_structure": "a calculated one from the Alexandria database"}, "ground_state": {"method": "r²SCAN+rVV10", "program": "dft", "energy_above_hull_meV_per_atom": 72, "magnetic_order": "none"}, "notes_on_the_results": {"notes": ["The plasma frequency is 2.55 eV along a, 1.29 along c and 0.13 along b, with a root mean square of 1.65. On their own k-mesh, these sums have 0.25 states per eV and atom at the Fermi level.", "The resistivity times λ is 25.1 × 10⁻¹⁶ Ω m² along a, 90.2 along c and 11000 along b, with a harmonic mean of 58.8. A product of over 999 isn't given as a value, since it is only rough, and the k-mesh's noise can make it far too low.", "A plasma frequency under 0.2 eV may be mostly the k-mesh's noise."]}, "run_times": {"this_property": ["r²SCAN+rVV10 single point with band energies, 15 runs (18 atoms, 120 k-points): from 42 s (bands at 48 k-points) to 3.7 min (bands at 968 k-points) on 16 vCPUs, summing to 30 min.", "BoltzTraP2, band interpolation and Boltzmann transport, 5 runs (18 atoms, 6 bands): from 2 s (48 irreducible k-points) to 16 s (1,472 irreducible k-points) on 4 vCPUs (Intel Xeon), summing to 29 s.", "BoltzTraP2, band interpolation and Boltzmann transport (18 atoms, 6 bands, 3,872 irreducible k-points): 2.6 min on 32 vCPUs (AMD EPYC).", "Together these used 9.5 vCPU-hours."]}}